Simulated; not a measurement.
{"film": "amorphous In–Zn oxide (In:Zn = 2:1)", "defect": "one added H", "method": "Plane-wave PAW DFT in VASP 6.6.1, with the potentials In_d, Ga_d_GW, Zn, O and H, at 450 eV, in a periodic amorphous cell of about 72 metal atoms, made self-consistent at the one k-point (¼, ¼, ¼). Each run begins with a rough one in PBEsol, which in a charged cell gives a BRMIX warning, as it starts from neutral atoms. Every run is a single point at a structure that r²SCAN relaxed in our DFT code, in a cell that a learned potential had quenched. A defect's structure is a minimum from a search about one site. It needn't be the lowest there, nor its charge the stable one. The cell has one defect for about 100 O, and a uniform background cancels any charge. Its O are matched to the perfect film's by the least movement, which also names any vacant site, and a distance from the defect is from the nearest of that site and its H. r²SCAN and LAK are meta-GGAs, and HSE06 is a screened hybrid. A shift is a core electron's binding energy, as XPS sees it, less its element's mean in the perfect cell. An initial-state shift has no hole, and is that of the depth of r²SCAN's 1s level, for the metals too. A shift with the hole comes from the cost in total energy of taking an electron from one atom's O 1s, In 3d, Ga 2p or Zn 2p shell and out of the cell, while the valence electrons relax, without spin, and the atoms and the other core electrons are held. That cost less the 1s level's depth is set against its mean over eight O, or two atoms of that metal, drawn at random from the perfect cell, and the difference is added to the initial-state shift. A defect's cell is aligned with the perfect one on the levels of the half of the atoms that lie furthest from the defect. The atoms described are any hydroxyl's O, the nearest metal to any H on metal and, where electrons are trapped, the nearby metal or pair of metals whose spheres gain most s electrons in r²SCAN. Beside an H, those must also match the metals that hold the electrons in our DFT code. If that leaves no O or no metal, the most changed one is added, which is that within 4 Å whose 1s level the defect moves most, up or down. In, Ga and Zn count as bonded to O within 2.65, 2.35 and 2.5 Å, and to H within 2.45, 2.2 and 2.25, and H to O within 1.3.", "film's_making": "The film is modelled by 8 cubic, periodic and stoichiometric cells of 168 atoms, with no surface and no hydrogen of their own. A learned potential cooled each from a melt, at 30 K/ps from 1,900 to 700 K, at no pressure. Most compositions were cooled more slowly, but those like this one then tend to crystallise. r²SCAN relaxed the cells to zero pressure, though a cube keeps a shear stress of about 1 GPa, and aged them: it put a vacancy (neutral, and +2) or a proton at each O, or a hydride beside each metal atom, relaxed, undid that and relaxed again, and kept any form that was over 0.04 eV lower with no O–O or metal–metal bond. A wider search can still find lower ones. A sputtered or ALD film isn't made so, and its structure may differ.", "known_errors": "An initial-state shift can have the wrong sign beside a defect: in our first 450 or so defects, r²SCAN's hole added 0.4 to 1.0 eV at a hydroxyl, and took 0.3 to 1.0 eV from a metal with trapped electrons, 0.2 ± 0.1 from a hydride's metal and 0.1 ± 0.2 from an O beside a vacancy. Beside a charged defect that was alone, with no free carriers, the shifts would be roughly 0.2 eV higher for each positive charge and lower for each negative one, which can be 100% of them, and that isn't added. The few drawn atoms leave the zero of the shifts with a hole unsure by about 0.04 eV, or 8% of a shift of 0.5 eV. In five defects' cells, a cutoff of 600 eV or four k-points moved r²SCAN's shifts by at most 0.01 eV, or 2% of their mean size. Between gases, such shifts were within about 5% of those of PySCF with all electrons, though each metal had only two or three gases. No larger cell was tried, and no second code has repeated a film.", "lab_check": "Against hydroxyls' measured O 1s shifts in eight crystalline hydroxides and oxyhydroxides, r²SCAN's were 14% (0.16 eV) off on average, mostly too small, which passes our bar of 25%. LAK's and HSE06's were 12% off. In amorphous InGaZnO₄, ZnGa₂O₄ and ZnAl₂O₄, seven separations of O 1s from a metal's line, less the same in that metal's own oxide, were 92% (0.23 eV) off in r²SCAN, which misses that bar, though the sources themselves scatter by 0.1 to 0.3 eV. The shifts of metal–metal bonds in GaSe and InSe had the right sign and were 33% too small, but are too few for a test. No shift at a vacancy or a hydride was checked.", "series": "XPS shifts: added H atoms in amorphous In–Zn oxide (In:Zn = 2:1)", "cell": {"name": "cell 6, site 158", "atoms_with_no_defect": "In48 Zn24 O96", "side_Å": 13.01, "film's_density_g/cm³": 6.48}, "charge": "−1", "hydrogen_is": "a hydroxyl", "atoms_within_4_Å_of_the_defect_or_described_below,_by_their_numbers_in_this_cell,_xyz_in_Å": "H 168: 0.00 0.00 0.00; O 139: -0.03 -0.61 0.78; O 158: -0.08 0.88 -1.31; In 45: -0.06 -2.47 -0.23; Zn 65: -1.82 -0.67 1.57; In 15: -1.49 2.10 -0.37; In 3: 1.90 1.78 -0.52; O 106: -2.69 0.49 0.31; O 152: 2.67 0.35 0.89; In 1: -0.92 -0.18 -2.87; O 143: 2.08 -1.96 -1.03; Zn 66: 2.08 -1.31 2.05; O 76: -1.34 -2.16 -2.01; O 150: 0.31 3.35 -0.39; O 116: -1.72 -2.66 1.34; O 117: 1.12 -2.90 1.57; O 83: -1.90 0.42 3.18; O 88: 1.60 -0.05 3.51; In 11: 2.99 1.54 -3.05", "about_this_form": ["In r²SCAN this form's highest filled level lies over the conduction edge or within 0.3 eV of it, so in a larger cell the band may take its electrons.", "Its H is bonded as at charge +1, and metals nearby trap the two further electrons. Except in Ga-rich films with no In, such forms nearly always lie over their site's form at +1 in HSE06, even with the Fermi level at the conduction edge."], "atoms": [{"line": "O 1s of atom 139", "is": "a hydroxyl's O", "neighbours_(and_how_many_O_each_metal_has)": "Zn at 1.96 Å (4 O), In at 2.12 Å (6 O); H at 0.990 Å", "from_the_defect_Å": 0.99, "in_the_perfect_film": "Zn at 2.16 Å (4 O), In at 2.26 Å (6 O), In at 2.32 Å (6 O), In at 2.32 Å (6 O)", "moved_from_there_Å": 1.09, "initial-state_shift_in_r²SCAN_eV": -0.27, "of_which_the_change_from_the_perfect_film_eV": -0.27, "shift_with_the_hole_eV": {"r²SCAN": 0.45, "LAK": 0.54, "HSE06": 0.42}}, {"line": "In 3d of atom 3", "is": "a metal with a share of the trapped electrons", "neighbours": "O at 2.15, 2.25, 2.31 and 2.31 Å; nearest metal In at 2.77 Å", "from_the_defect_Å": 2.65, "in_the_perfect_film": "O at 2.08, 2.09, 2.26, 2.26, 2.32 and 2.51 Å; nearest metal In at 3.26 Å", "moved_from_there_Å": 0.59, "s_electrons_gained_in_r²SCAN": 0.14, "initial-state_shift_in_r²SCAN_eV": 0.56, "of_which_the_change_from_the_perfect_film_eV": 0.26, "shift_with_the_hole_eV": {"r²SCAN": -0.08, "LAK": -0.11, "HSE06": -0.13}}, {"line": "In 3d of atom 11", "is": "a metal with a share of the trapped electrons", "neighbours": "O at 2.12, 2.15, 2.18 and 2.20 Å; nearest metal In at 2.77 Å", "from_the_defect_Å": 4.55, "in_the_perfect_film": "O at 2.09, 2.10, 2.10, 2.14 and 2.15 Å; nearest metal Zn at 3.25 Å", "moved_from_there_Å": 0.17, "s_electrons_gained_in_r²SCAN": 0.1, "initial-state_shift_in_r²SCAN_eV": 0.07, "of_which_the_change_from_the_perfect_film_eV": 0.43, "shift_with_the_hole_eV": {"r²SCAN": -0.5, "LAK": -0.58, "HSE06": -0.56}}], "other_atoms_within_4_Å": {"columns": "the atom (and its neighbours), its distance from the defect in Å, its initial-state shift in r²SCAN, and the change in that from the perfect film, in eV", "rows": ["O 158 (In3) 1.58 -0.11 0.07", "In 45 (6 O) 2.48 -0.03 -0.20", "Zn 65 (4 O) 2.49 -0.15 -0.24", "In 15 (5 O, was 6 O) 2.61 0.20 -0.01", "O 106 (InZn3) 2.75 -0.16 0.39", "O 152 (In3Zn) 2.84 -0.33 -0.05", "In 1 (5 O) 3.02 0.07 -0.09", "O 143 (In3Zn) 3.04 -0.41 -0.28", "Zn 66 (5 O) 3.20 -0.56 0.19", "O 76 (In4) 3.24 0.76 0.19", "O 150 (In3Zn) 3.39 0.42 -0.18", "O 116 (In3Zn) 3.44 0.32 -0.17", "O 117 (In3Zn) 3.48 -0.54 -0.27", "O 83 (In3Zn) 3.73 0.24 -0.01", "O 88 (In2Zn2) 3.86 -0.18 0.10"]}, "initial-state_shifts_in_r²SCAN_of_the_cell's_95_O_other_than_a_hydroxyl's": {"mean_change_from_the_perfect_film_of_the_10_within_4_Å_eV": -0.02, "greatest_eV": {"here": 0.76, "at_the_same_sites_in_the_perfect_film": 0.66}, "number_over_+0.8_eV": {"here": 0, "at_the_same_sites_in_the_perfect_film": 0}}, "rough_addition_to_the_shifts_beside_the_defect_if_it_were_alone,_with_no_background_or_free_carriers,_as_a_point_charge_in_the_film's_calculated_static_permittivity_eV": -0.18, "mean_seconds_for_one_hole_on_16_vCPUs,_with_the_last_two_starting_from_r²SCAN's_orbitals": {"the start in PBEsol": 247, "r²SCAN": 457, "LAK": 510, "HSE06": 2136}, "run_times": ["r²SCAN ground state, with core levels and field gradients, in VASP, 2 runs (168 to 169 atoms): 589 to 758 s each on 16 vCPUs (Intel Xeon).", "single points with a core hole in r²SCAN, then LAK, then HSE06, in VASP, 3 runs (169 atoms): 2,612 to 3,742 s each on 16 vCPUs (AMD EPYC, Intel Xeon).", "LAK ground state, with core levels and field gradients, in VASP (169 atoms): 599 s on 16 vCPUs (Intel Xeon).", "HSE06 ground state, with core levels and field gradients, in VASP (169 atoms): 2,724 s on 16 vCPUs (AMD EPYC)."]}